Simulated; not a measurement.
{"formula": "ScZr4Zn", "space_group": "P4/mmm", "property": "relaxed structure and formation energy", "method": {"name": "r²SCAN", "program": "dft", "known_error": "On alloys and other crystals with few anions or none in our tests, it missed measured formation enthalpies by 0.05 eV per atom and volumes by 1.5% on average. Its competing phases and elements may have used any of our builds. Put on one zero, their energies agreed within 0.13 meV per atom in nine of ten, but about one magnetic run in fifty ended in another state."}, "notes": ["A learned potential took the relaxation's first steps, and DFT finished it. No distortion of lower symmetry was looked for, except any that an order of spins or orbitals brings, so the crystal may be unstable against one.", "The hull is built from a list of measured and predicted phases of these elements, in the same method. Most of those were relaxed by a learned potential and then loosely by DFT, which in a few left the potential's cell as it was.", "In our tests the cohesive energies of 22 transition metals missed by 0.4 eV per atom on average, and a compound carries its elements' errors in proportion.", "The states at the Fermi level are averaged over about 0.1 eV.", "A label such as Zr1 counts that element's sites, in the structure's order.", "The formation energy is relative to hcp Sc (ferromagnetic in r²SCAN, unlike the real metal; the moments lower that metal by about 40 meV per Sc atom), ω-Zr (lower in r²SCAN than its usual form) and hcp Zn.", "Our list of phases has no other structure of this formula, so none was compared."], "caution": "Some of these results are doubtful; see the notes after them.", "values": {"formation_energy_eV_per_atom": -0.065, "energy_above_hull_meV_per_atom": 72, "cohesive_energy_eV_per_atom": 4.77, "band_gap_eV": 0.0, "states_at_fermi_level_per_eV_per_atom": 1.04, "unenhanced_sommerfeld_coefficient_mJ_per_K2_per_mol_of_atoms": 2.44, "density_g_per_cm3": 5.96, "volume_Å3_per_atom": 22.08, "magnetic_order": "antiferromagnetic", "kind_of_order_is_decided_in_this_method": false, "net_moment_μB_per_formula_unit": 0.0, "dimensions_of_bonding": 3, "is_polar": false, "nearest_neighbours_Å": {"Zr–Zn": 2.9, "Zr–Zr": 3.17, "Sc–Sc": 3.25}, "neighbours": {"Sc": "4 Sc at 3.25 Å and 8 Zr at 3.27 Å [cuboctahedron]", "Zr1": "4 Zn at 2.90 Å and 9 Zr (4 at 3.17, 4 at 3.25 and 1 at 3.55 Å)", "Zr2": "8 Zr (4 at 3.17 and 4 at 3.25 Å) and 4 Sc at 3.27 Å [cuboctahedron]", "Zn": "8 Zr at 2.90 Å and 4 Zn at 3.25 Å"}, "lowest_mixture_of_other_formulas": [{"formula": "ScZr8", "space_group": "P6/mmm", "share_of_atoms": 0.667, "formation_energy_eV_per_atom": -0.02, "structure_is_by_analogy": true}, {"formula": "ScZn", "space_group": "Pm-3m", "share_of_atoms": 0.185, "formation_energy_eV_per_atom": -0.407, "structure_is_from": "the Materials Project"}, {"formula": "ZrZn", "space_group": "Pm-3m", "share_of_atoms": 0.148, "formation_energy_eV_per_atom": -0.322, "structure_is_from": "the Materials Project"}], "energy_above_that_mixture_meV_per_atom": 72}, "structure": {"cell": {"a": 3.248, "c": 12.559}, "sites": [["Sc", "1a", 0, 0, 0], ["Zr", "2g", 0, 0, 0.3586], ["Zr", "2h", 0.5, 0.5, 0.1852], ["Zn", "1d", 0.5, 0.5, 0.5]], "relaxed_in": "r²SCAN", "before_relaxation": {"source": "a calculated one from the Alexandria database", "space_group": "P4/mmm", "cell": {"a": 3.235, "c": 12.63}, "sites": [["Sc", "1a", 0, 0, 0], ["Zr", "2g", 0, 0, 0.3568], ["Zr", "2h", 0.5, 0.5, 0.1828], ["Zn", "1d", 0.5, 0.5, 0.5]]}}, "notes_on_the_results": {"notes": ["The magnetic order is undecided, since the lowest states are too close to rank with confidence. DFT often gives a metal weak moments that the real one lacks, so this one's may not be real."]}, "run_times": {"relaxation_and_ground_state": ["The learned potential PET-MAD, first guess at the structure, which DFT may not use (6 atoms): 14 s on 4 vCPUs (AMD EPYC).", "r²SCAN single point, 15 runs: from 10 s (6 atoms, 256 k-points, light settings) to 2.5 min (12 atoms, 128 k-points, spin-polarised, light settings) on 4 vCPUs (AMD EPYC), summing to 13 min.", "r²SCAN single point, 2 runs (12 atoms, 128 k-points, spin-polarised, light settings): 16 to 17 s each on 16 vCPUs (AMD EPYC).", "r²SCAN relaxation, 3 runs (6 atoms, spin-polarised): from 13 s (256 k-points, 6 steps) to 25 s (676 k-points, 4 steps) on 16 vCPUs (AMD EPYC), summing to 54 s.", "r²SCAN single point with band energies (6 atoms, 676 k-points, bands at 175 k-points, spin-polarised): 21 s on 16 vCPUs (AMD EPYC).", "Together these used 84 vCPU-minutes."]}}